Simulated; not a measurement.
{"formula": "Sr4CaTe5", "space_group": "I4/mmm", "property": "refractive index and optical absorption", "method": {"name": "r²SCAN+rVV10 by independent particles, moved to HSE06's gap, without excitons, local fields, phonons or spin–orbit coupling", "program": "dft", "known_error": "In our tests on 54 crystals with direct gaps over 1.2 eV, it missed the refractive index measured below the gap by 3% on average, while Abbe numbers were about a quarter too high, and absorption near the edge was often only half the measured."}, "notes": ["If p, d or f levels of Te form a band edge, spin–orbit coupling mixes them, which can brighten a weak or forbidden transition, though not one that parity forbids.", "The onsets share the error of HSE06's gap. In our tests on 150 semiconductors to which it gave 1 to 4 eV, HSE06 missed the measured gap by 0.3 eV on average, and was up to about 1 eV too narrow in ionic ones.", "Coordinates of k are in the reciprocal axes of the conventional cell.", "The remaining notes are on the crystal's structure and ground state.", "The gap in r²SCAN+rVV10 is typically 20 to 30% too narrow, by our tests.", "With spin–orbit coupling a gap in r²SCAN+rVV10 is usually too narrow, so it needn't be nearer the real one than the gap without."], "caution": "Some of these results are doubtful; see the notes after them.", "structure": {"cell": {"a": 4.676, "c": 33.005}, "sites": [["Sr", "4e", 0, 0, 0.199], ["Sr", "4e", 0, 0, 0.4011], ["Ca", "2a", 0, 0, 0], ["Te", "2b", 0, 0, 0.5], ["Te", "4e", 0, 0, 0.0974], ["Te", "4e", 0, 0, 0.3002]], "relaxed_in": "r²SCAN+rVV10", "starting_structure": "a calculated one from the Alexandria database"}, "values": {"refractive_index_at_long_wavelengths": 2.35, "electronic_permittivity": 5.52, "refractive_index_at_589_nm": 2.52, "birefringence_at_long_wavelengths": 0.001, "birefringence_at_589_nm": 0.002, "abbe_number": null, "onset_of_direct_absorption_at_1_per_μm_eV": 3.19, "onset_above_band_gap_eV": 0.79, "onset_of_direct_absorption_at_10_per_μm_eV": 3.34, "direct_absorption_at_589_nm_per_μm": 0, "efficiency_of_an_ideal_solar_cell_0.5_μm_thick_by_direct_absorption_percent": 2.3}, "ground_state": {"method": "r²SCAN+rVV10", "program": "dft", "energy_above_hull_meV_per_atom": 10, "magnetic_order": "none"}, "notes_on_the_results": {"notes": ["Every transition is moved up by 0.37 eV, which makes the least direct gap 2.46 eV, as in HSE06. The band gap in HSE06 is 2.40 eV, and without phonons nothing is absorbed between the two.", "The transition across r²SCAN+rVV10's least direct gap, at a point near k = (0, 0, 0.44), is forbidden or nearly so: its Kane energy 2|p|²/m is under 0.01 eV. The first transition at that point whose mean Kane energy is 1 eV or more lies 0.71 eV higher.", "Direct absorption that is under 1 per μm, but can still matter in a thick piece, begins at the least direct gap of 2.46 eV.", "The polarisations' onsets lie close together: their spread, from where one reaches 1 per μm to where all do, is 0.02 eV.", "Up to 9 eV, the mean ε₂, smoothed, has a peak of 8.9 at 5.8 eV.", "The mean index rises by 0.1575 from 656 to 486 nm, for an Abbe number of 9.7, which doesn't count, since the crystal absorbs at or near those wavelengths.", "Sunlight (AM1.5G) offers 7.5 mA/cm² above the band gap of 2.40 eV, of which a film 500 nm thick on a mirror, with no reflection at its front, absorbs 1.2 by direct transitions. With only the radiative loss of a perfect absorber with that gap, a film's efficiency would be 2.3%.", "Spin–orbit coupling, which is left out, narrows the least direct gap by 0.30 eV, and may move the onsets by as much. A solar cell's efficiency could be far from this one."]}, "run_times": {"this_property": ["HSE06 single point with band energies (10 atoms, 25 k-points, bands at 4 k-points): 18 s on 16 vCPUs (AMD EPYC).", "r²SCAN+rVV10 single point with independent-particle optics, 2 runs (10 atoms, 49 k-points): 34 s (1 k-point for the optics, 46 empty bands) and 3.5 min (87 empty bands) on 4 vCPUs (AMD EPYC).", "Together these used 21 vCPU-minutes."]}}